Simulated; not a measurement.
{"formula": "Bi2O2Se", "space_group": "I4/mmm", "property": "dielectric response", "method": {"name": "r²SCAN perturbation theory, at 0 K", "program": "dft", "known_error": "In our tests of r²SCAN on salts of Pb or Bi, without spin–orbit coupling, the electronic permittivity was typically 26% too low where it was over 10 (6 crystals)."}, "notes": ["The indices and the reflectance, at normal incidence, hold well below the gap and above the vibrations, and the polarisability is by Clausius and Mossotti's relation. A single permittivity is a mean over directions, and the single index and the reflectance follow from the mean electronic permittivity. The principal indices are listed lowest first, and the birefringence is their spread.", "Tensors have x along a and y in the plane of a and b, and a Born tensor is that of the atom at its site's listed position, with a row for each direction of the field.", "The listed frequencies are harmonic, at Γ and transverse, with each degenerate set given once. Stability away from Γ wasn't calculated.", "The remaining notes are on the crystal's structure and ground state.", "Without spin–orbit coupling, the gap in r²SCAN of a compound of Pb, Bi or Po can be far wider than the real one, as it is in PbTe and Bi₂Te₃.", "With spin–orbit coupling a gap in r²SCAN is usually too narrow, so it needn't be nearer the real one than the gap without."], "caution": "Some of these results are doubtful; see the notes after them.", "structure": {"cell": {"a": 3.893, "c": 12.287}, "sites": [["Bi", "4e", 0, 0, 0.3524], ["O", "4d", 0, 0.5, 0.25], ["Se", "2a", 0, 0, 0]], "relaxed_in": "r²SCAN", "starting_structure": "a calculated one from the Materials Project"}, "values": {"static_permittivity": null, "electronic_permittivity": 11.0, "ionic_permittivity": null, "refractive_index": 3.31, "principal_refractive_indices": [3.028, 3.443, 3.443], "birefringence": 0.414, "reflectance_below_the_gap": 0.287, "electronic_polarisability_Å3_per_formula_unit": 17.1, "static_permittivity_tensor": null, "electronic_permittivity_tensor": [[11.9, 0, 0], [0, 11.9, 0], [0, 0, 9.17]], "born_charges_e": [{"site": "Bi", "mean": 5.91, "tensor": [[6.14, 0, 0], [0, 6.14, 0], [0, 0, 5.44]]}, {"site": "O", "mean": -3.96, "tensor": [[-4.0, 0, 0], [0, -4.0, 0], [0, 0, -3.86]]}, {"site": "Se", "mean": -3.9, "tensor": [[-4.27, 0, 0], [0, -4.27, 0], [0, 0, -3.15]]}], "infrared_active_frequencies_cm-1": [17, 45, 258, 388], "permittivity_that_each_adds": null, "other_optical_frequencies_cm-1": [64, 165, 364, 433], "highest_polar_longitudinal_frequency_cm-1": 513}, "measured": ["Measured: electronic permittivity 13.3 (single crystal, in the basal plane, infrared reflectivity fit)."], "ground_state": {"method": "r²SCAN", "program": "dft", "energy_above_hull_meV_per_atom": 0, "magnetic_order": "none"}, "notes_on_the_results": {"notes": ["The static permittivity is too unsure to count as a result. A polar vibration, at 17 cm⁻¹, is too near zero to tell whether the crystal would distort, since for such a vibration a real frequency under 20 cm⁻¹ can't be told from an imaginary one. As calculated, the static permittivity would be 1502 in the plane of a and b and 165 along c, with a mean of 1056. The polar vibrations' mean frequency, weighted by what each adds and taken over inverse squares, is only roughly 18 cm⁻¹.", "The lowest optical vibration's kinetic energy is 79% Se and 19% Bi, and the highest one's 100% O.", "With so narrow a gap the electronic permittivity can be far off.", "The structure's symmetry forbids piezoelectricity."]}, "run_times": {"this_property": ["r²SCAN DFPT Γ-point phonons, permittivity and Born charges with their ground state (5 atoms, 147 k-points, 384-point k-mesh for the field's response in a reduced basis): 3.2 min on 4 vCPUs (AMD EPYC).", "r²SCAN DFPT Γ-point phonons, permittivity and Born charges with their ground state (5 atoms, 800 k-points, 1,600-point k-mesh for the field's response in a reduced basis): 2.8 min on 16 vCPUs (AMD EPYC).", "Together these used 57 vCPU-minutes."]}}